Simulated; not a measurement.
{"formula": "CsLuCdTe3", "space_group": "Cmcm", "property": "surface energy and band edges", "of": {"face": "(0 2 1)", "termination": "half a plane of Lu, with Te at 0.84 Å beneath it as cut"}, "method": {"name": "r²SCAN+rVV10 on a slab, with HSE06 for the band edges that are marked so", "program": "dft", "known_error": "In our tests on ten faces, ionisation energies were on average 0.4 eV off in HSE06 and 0.8 in r²SCAN, and up to 1.1 and 1.7 too low (MgO), and seven faces' affinities 0.3 and 0.4 eV off on average, and up to 0.9 and 1.2; the surface energy is untested."}, "notes": ["The band edges are the crystal's own, and leave out the face's states in the gap.", "The cut leaves half of one plane on each side, and a face that ends in a whole plane can have very different values.", "The cut breaks 9.4 Cs–Te (3.82 to 4.01 Å) and 4.7 Lu–Te (3.06 to 3.10 Å) bonds per nm², for the two new faces together.", "The slab is bare and stoichiometric. A learned potential (PET-OMat) chose its cut and starting positions, from which r²SCAN+rVV10 relaxed it, with its middle held. A reconstruction may have been missed.", "The remaining notes are on the crystal's structure and ground state.", "The gap in r²SCAN+rVV10 is typically 20 to 30% too narrow, by our tests.", "With spin–orbit coupling a gap in r²SCAN+rVV10 is usually too narrow, so it needn't be nearer the real one than the gap without."], "caution": "Some of these results are doubtful; see the notes after them.", "structure": {"cell": {"a": 4.438, "b": 16.738, "c": 11.662}, "sites": [["Cs", "4c", 0, 0.2507, 0.25], ["Lu", "4a", 0, 0, 0], ["Cd", "4c", 0, 0.5422, 0.25], ["Te", "4c", 0, 0.9365, 0.25], ["Te", "8f", 0, 0.3771, 0.5419]], "relaxed_in": "r²SCAN+rVV10", "starting_structure": "a measured one from the Crystallography Open Database", "slab": {"atoms": 72, "thickness_A": 20.4, "surface_cell": {"a": 8.88, "b": 14.53, "gamma": 81.2}}}, "values": {"surface_energy_J_per_m2": 0.53, "ionisation_energy_eV": 4.09, "electron_affinity_eV": 2.28, "ionisation_energy_hse06_eV": 4.28, "electron_affinity_hse06_eV": 2.09, "gap_at_face_eV": 1.64, "empty_surface_states_below_conduction_bottom_eV": 0.18, "tensile_surface_stress_averaged_over_directions_N_per_m": 0.0, "outer_atoms_move_out_from_slab_middle_A": {"Lu": -0.68}}, "ground_state": {"method": "r²SCAN+rVV10", "program": "dft", "energy_above_hull_meV_per_atom": 0, "magnetic_order": "none"}, "notes_on_the_results": {"notes": ["The values leave out spin–orbit coupling, which takes the crystal's gap from 1.81 to 1.57 eV, and can move both band edges.", "Another cut of this face, which the learned potential puts about as low or lower, wasn't calculated to the end or failed a check."]}, "run_times": {"this_property": ["The learned potential PET-OMat, first guess at the structure, which DFT may not use (12 atoms): 17 s on 4 vCPUs (Intel Xeon).", "The learned potential PET-OMat, screening and relaxations of candidate slabs, 3 runs (at most 128 atoms): from 60 s (1 face) to 6.7 min (15 faces) on 16 vCPUs, summing to 8.8 min.", "r²SCAN+rVV10 relaxation in a fixed cell, 2 runs (4 k-points, cell with vacuum): 74 s (48 atoms, 5 steps) and 1.9 min (72 atoms, 4 steps) on 16 vCPUs (AMD EPYC).", "r²SCAN+rVV10 single point, 2 runs (6 k-points, cell with vacuum): 4 s (48 atoms) and 5 s (72 atoms) on one H100 GPU.", "r²SCAN+rVV10 single point (24 atoms, 18 k-points): 29 s on 4 vCPUs (Intel Xeon 6975P-C).", "r²SCAN+rVV10 single point with band energies, 3 runs (cell with vacuum): from 2.3 min (60 atoms, 5 k-points, bands at 15 k-points) to 3.6 min (72 atoms, 6 k-points, bands at 17 k-points) on 16 vCPUs (AMD EPYC), summing to 9.3 min.", "r²SCAN+rVV10 single point with band energies (12 atoms, 24 k-points, bands at 1 k-point): 15 s on 4 vCPUs (AMD EPYC).", "HSE06 single point with band energies (12 atoms, 24 k-points, bands at 1 k-point): 25 s on 16 vCPUs (AMD EPYC).", "r²SCAN+rVV10 single point, 11 runs: from 11 s (24 atoms, 24 k-points) to 2.4 min (36 atoms, 52 k-points, cell with vacuum) on 16 vCPUs (AMD EPYC), summing to 8.9 min.", "r²SCAN+rVV10 single point, 2 runs (12 atoms): 16 s (30 k-points) and 19 s (40 k-points) on 4 vCPUs (AMD EPYC).", "HSE06 single point, 3 runs (cell with vacuum): from 1.9 min (36 atoms, 3 k-points) to 3.1 min (48 atoms, 4 k-points) on 16 vCPUs (AMD EPYC), summing to 6.9 min.", "r²SCAN+rVV10 relaxation in a fixed cell, 4 runs (4 k-points, cell with vacuum): from 34 s (36 atoms, 5 steps) to 2.0 min (72 atoms, 6 steps) on 16 vCPUs (AMD EPYC), summing to 4.5 min.", "r²SCAN+rVV10 single point with band energies (12 atoms, 20 k-points, bands at 1 k-point): 9 s on 4 vCPUs (AMD EPYC 9R45).", "Together these used 11 vCPU-hours and 9 s of an H100.", "These runs were for 4 cuts of its faces together."]}}